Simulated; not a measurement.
{"formula": "Sr2AgZn4Si3", "space_group": "P-4m2", "property": "optical response and colour of a metal", "method": {"name": "r²SCAN", "program": "dft", "known_error": "In our tests on 21 metals, its reflectance near 633 nm missed the measured one by 4 percentage points in the median, but by 19 to 28 in copper, TiN and AuAl₂, and in an earlier test by 38 in VN."}, "notes": ["The spectrum is that of independent particles, without local fields or spin–orbit coupling. The free electrons' damping isn't calculated, but taken as 0.1 eV. The transitions between bands are smeared by 0.1 eV, and their lifetimes, which would smooth peaks and dips, are left out.", "A reflectance is a flat surface's at normal incidence, and the colour is that of its mirror reflection in daylight. They and ε are means over polarisations. The film is free-standing and has that mean ε, and the sunlight is AM1.5G. The sphere is far smaller than the wavelength, and a value for a range is a mean over photon energy. The dip is the lowest clear local minimum from 390 to 750 nm, and its place is only rough.", "The lowest plasmon is taken as the first energy at which ε₁ rises through zero with an ε₂ under 2, or under 5 if that zero is sharp. The strongest peak of energy loss can lie far higher. Over 8 eV ε₁ often grazes zero, so the plasmon can be many eV wide, and another zero could have counted. Its energy hasn't been tested against measurement."], "structure": {"cell": {"a": 4.265, "c": 10.673}, "sites": [["Sr", "2g", 0, 0.5, 0.2566], ["Ag", "1a", 0, 0, 0], ["Zn", "1c", 0.5, 0.5, 0.5], ["Zn", "1d", 0, 0, 0.5], ["Zn", "2g", 0, 0.5, 0.8626], ["Si", "1b", 0.5, 0.5, 0], ["Si", "2g", 0, 0.5, 0.6318]], "relaxed_in": "r²SCAN", "starting_structure": "a calculated one from the Alexandria database"}, "values": {"unscreened_plasma_energy_of_free_electrons_eV": 4.32, "least_unscreened_plasma_energy_over_polarisations_eV": 2.78, "polarisation_of_plasmon_and_onset": "across c", "lowest_plasmon_eV": 13.0, "interband_onset_eV": null, "reflectance_percent": {"450 nm": 53, "550 nm": 49, "633 nm": 45, "650 nm": 45}, "permittivity_at_633_nm": {"ε1": 8.3, "ε2": 16}, "dip_in_reflectance": {"wavelength_nm": 740, "reflectance_percent": 40}, "interband_ε2": {"0.5 eV": 22, "0.75 eV": 13, "1 eV": 16, "1.25 eV": 16, "1.5 eV": 14, "2 eV": 16, "3 eV": 18, "5 eV": 6.6}, "colour_CIELAB": {"L*": 75, "a*": -2, "b*": -5, "C*": 5}, "sunlight_absorbed_by_an_opaque_piece_percent": 48, "daylight_through_a_10_nm_film_percent": 24, "width_of_hyperbolic_range_eV": 0.2, "absorption_of_a_small_sphere_in_water_um2_per_um3": {"400 to 700 nm": 11, "700 to 1350 nm": 8.0}, "mean_interband_ε2_from_800_to_2500_nm": 15}, "ground_state": {"method": "r²SCAN", "program": "dft", "energy_above_hull_meV_per_atom": 48, "magnetic_order": "none"}, "notes_on_the_results": {"notes": ["The free electrons' plasma energy is 4.32 eV (4.9 across c and 2.8 along c). The plasmon is given for light polarised across c, where the crystal conducts best. That polarisation's ε₁ first rises through zero at 1.23 eV, but with an ε₂ of 12 that is too damped to count as a plasmon. The lowest zero that is sharp, or has little loss, is the plasmon at 13.00 eV.", "Up to 8 eV, the mean ε₂ of the transitions between bands has a local peak of 21 at 2.6 eV. For light polarised across c, the ε₂ of the transitions between bands is already over 1 at 0.3 eV, the lowest energy that is looked at, so no onset is given. A clear window, in which it stays under 1 just above the plasmon, is looked for only where the plasmon lies under 5 eV.", "At 633 nm, by axis, ε is 9.7 + 14i across c and 5.4 + 22i along c. Depending on the polarisation, it reflects 42% across c and 52% along c, a contrast of 10 points.", "Between 0.5 and 5 eV, a small sphere of it in water absorbs with its most prominent peak at 1.56 eV, where its cross-section for each volume is 9.7 μm² per μm³ and ε is 2.7 + 11i for the polarisation that absorbs most. By 5 eV that cross-section has risen further, to 79. The sphere's plasmon needs ε₁ near −3.5 and a small ε₂.", "From 0.66 eV to 0.86 eV the crystal is hyperbolic: ε₁ is negative for one polarisation and positive for another, and in both larger in size than ε₂. The loss matters least at 0.72 eV, where ε is −39 + 19i across c and 20 + 17i along c. Its lower end is set by the positive ε₁, and just beyond it ε is 15 + 15i along c. Its upper end is set by the positive ε₁, and just beyond it ε is 23 + 23i along c."]}, "run_times": {"this_property": ["r²SCAN single point with independent-particle optics (10 atoms, 294 k-points, 147-point k-mesh for the optics, 118 bands, k·p interpolation between the k-points): 68 s on 4 vCPUs (AMD EPYC)."]}}